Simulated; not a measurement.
{"formula": "LiRhO2", "space_group": "R-3m", "property": "electric field gradients and quadrupole couplings", "method": {"name": "r²SCAN", "program": "dft", "known_error": "In our tests on 74 crystals, 83 quadrupole couplings of various elements lay typically 10% from the measured ones, and within 25% four times in five, though small ones can be far off."}, "notes": ["The gradients are for atoms at rest. Vzz is the tensor's principal value of largest size. A coupling is the size of eQVzz/h, for the isotope's tabulated quadrupole moment Q (Stone, IAEA, INDC(NDS)-0833, 2021).", "The remaining notes are on the crystal's structure and ground state.", "In our tests on compounds of Rh, Ir, Pd, Pt or Au with oxygen or a halogen, the gap in r²SCAN was typically 30 to 50% narrower than HSE06's, which may itself be too wide."], "structure": {"cell": {"a": 3.04, "c": 14.09}, "sites": [["Li", "3a", 0, 0, 0], ["Rh", "3b", 0, 0, 0.5], ["O", "6c", 0, 0, 0.2434]], "relaxed_in": "r²SCAN", "starting_structure": "a calculated one from the Materials Project"}, "values": {"sites": {"Li": {"Vzz_1e21_V_per_m2": 0.089, "asymmetry": 0.0, "Vzz_axis": "along c", "isotope": "7Li", "quadrupole_coupling_size_MHz": 0.086, "highest_NQR_line_MHz": 0.043}, "Rh": {"Vzz_1e21_V_per_m2": 0.68, "asymmetry": 0.0}, "O": {"Vzz_1e21_V_per_m2": -3.51, "asymmetry": 0.0, "isotope": "17O", "quadrupole_coupling_size_MHz": 2.17, "highest_NQR_line_MHz": 0.651}}}, "ground_state": {"method": "r²SCAN", "program": "dft", "energy_above_hull_meV_per_atom": 0, "magnetic_order": "none"}, "run_times": {"this_property": ["r²SCAN single point with electric field gradients (4 atoms, 1,323 k-points): 4 s on 4 vCPUs (AMD EPYC)."]}}